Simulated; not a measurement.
{"formula": "CsAg3S2", "space_group": "C2/m", "property": "electronic permittivity and Born charges", "method": {"name": "HSE06 perturbation theory, with the ions held, on the structure from r²SCAN", "program": "dft", "known_error": "In our tests of HSE06 on 19 crystals without moments, the electronic permittivity was typically 2% from the measured one, and at worst 35% too low."}, "notes": ["The indices and the reflectance, at normal incidence, hold well below the gap and above the vibrations, and the polarisability is by Clausius and Mossotti's relation. A single permittivity is a mean over directions, and the single index and the reflectance follow from the mean electronic permittivity. The principal indices are listed lowest first, and the birefringence is their spread.", "Tensors have x along a and y in the plane of a and b, and a Born tensor is that of the atom at its site's listed position, with a row for each direction of the field. An element's sites are numbered in the structure's order.", "The structure's stability wasn't tested in HSE06.", "The remaining notes are on the crystal's structure and ground state.", "A real form can lie above another if it is made at high pressure or temperature. DFT can also misrank two forms, as r²SCAN puts rutile above anatase, and hcp Co above bcc.", "r²SCAN puts Cu's and Ag's filled d levels too high, so such a compound's gap is typically 0.6 to 1.1 eV too narrow, and can close."], "caution": "Some of these results are doubtful; see the notes after them.", "structure": {"cell": {"a": 16.147, "b": 4.325, "c": 9.118, "beta": 112.88}, "sites": [["Cs", "4i", 0.1343, 0, 0.0414], ["Ag", "4i", 0.0601, 0, 0.4056], ["Ag", "4i", 0.3104, 0, 0.5824], ["Ag", "4i", 0.4053, 0, 0.3561], ["S", "4i", 0.1918, 0, 0.689], ["S", "4i", 0.4769, 0, 0.7631]], "relaxed_in": "r²SCAN", "starting_structure": "a measured one from the Crystallography Open Database"}, "values": {"electronic_permittivity": 5.79, "refractive_index": 2.41, "principal_refractive_indices": [2.215, 2.493, 2.499], "birefringence": 0.284, "reflectance_below_the_gap": 0.17, "electronic_polarisability_Å3_per_formula_unit": 21.5, "electronic_permittivity_tensor": [[6.21, 0, -0.02], [0, 6.24, 0], [-0.02, 0, 4.91]], "born_charges_e": [{"site": "Cs", "mean": 1.53, "tensor": [[1.23, 0, 0.01], [0, 1.24, 0], [0.06, 0, 2.11]]}, {"site": "Ag1", "mean": 0.91, "tensor": [[0.56, 0, 0.45], [0, 1.46, 0], [0.22, 0, 0.71]]}, {"site": "Ag2", "mean": 0.92, "tensor": [[1.39, 0, -0.16], [0, 0.73, 0], [0.01, 0, 0.63]]}, {"site": "Ag3", "mean": 0.97, "tensor": [[1.17, 0, -0.21], [0, 1.42, 0], [-0.19, 0, 0.33]]}, {"site": "S1", "mean": -2.2, "tensor": [[-2.23, 0, -0.09], [0, -2.58, 0], [-0.08, 0, -1.81]]}, {"site": "S2", "mean": -2.13, "tensor": [[-2.13, 0, 0.01], [0, -2.27, 0], [-0.02, 0, -1.98]]}]}, "ground_state": {"method": "r²SCAN", "program": "dft", "energy_above_hull_meV_per_atom": 21, "magnetic_order": "none"}, "notes_on_the_results": {"notes": ["Those differ slightly, which adds to the error of any difference between the runs, and can by itself fail a check.", "The field's k-mesh was a little too coarse. So HSE06's response is corrected by two thirds of the change that r²SCAN shows from that mesh to a converged one, since HSE06's electronic permittivity changed by about that share in our tests. Uncorrected, the mean electronic permittivity is 5.62.", "Where the gap without exact exchange is narrow or closed, as it is here, HSE06's electronic permittivity can be far off.", "The remaining notes are on the crystal's structure and ground state.", "The crystal lies 21 meV per atom above another structure of this formula, one built by analogy with a form of CsAu₃S₂, in space group P-3m1."]}, "run_times": {"this_property": ["HSE06 single point (12 atoms, 36 k-points): 19 s on 16 vCPUs (AMD EPYC).", "HSE06 DFPT permittivity and Born charges with their ground state (12 atoms, 36 k-points): 11 min on 32 vCPUs (AMD EPYC).", "r²SCAN DFPT permittivity and Born charges with their ground state (12 atoms, 36 k-points): 80 s on 16 vCPUs (AMD EPYC).", "r²SCAN DFPT permittivity and Born charges with their ground state (12 atoms, 144 k-points, further k-points of its own for the field's response): 3.1 min on 16 vCPUs (Intel Xeon).", "Together these used 7.2 vCPU-hours."]}}